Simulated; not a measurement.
{"formula": "Sc5Ni2Ge", "space_group": "I4/mcm", "property": "optical response and colour of a metal", "method": {"name": "r²SCAN", "program": "dft", "known_error": "In our tests on 21 metals, its reflectance near 633 nm missed the measured one by 4 percentage points in the median, but by 19 to 28 in copper, TiN and AuAl₂, and in an earlier test by 38 in VN."}, "notes": ["The spectrum is that of independent particles, without local fields or spin–orbit coupling. The free electrons' damping isn't calculated, but taken as 0.1 eV. The transitions between bands are smeared by 0.1 eV, and their lifetimes, which would smooth peaks and dips, are left out.", "A reflectance is a flat surface's at normal incidence, and the colour is that of its mirror reflection in daylight. They and ε are means over polarisations. The film is free-standing and has that mean ε, and the sunlight is AM1.5G. The sphere is far smaller than the wavelength, and a value for a range is a mean over photon energy. The dip is the lowest clear local minimum from 390 to 750 nm, and its place is only rough.", "The lowest plasmon is taken as the first energy at which ε₁ rises through zero with an ε₂ under 2, or under 5 if that zero is sharp. The strongest peak of energy loss can lie far higher. Over 8 eV ε₁ often grazes zero, so the plasmon can be many eV wide, and another zero could have counted. Its energy hasn't been tested against measurement."], "values": {"unscreened_plasma_energy_of_free_electrons_eV": 2.15, "least_unscreened_plasma_energy_over_polarisations_eV": 2.0, "polarisation_of_plasmon_and_onset": "along c", "lowest_plasmon_eV": 14.08, "interband_onset_eV": null, "reflectance_percent": {"450 nm": 46, "550 nm": 50, "633 nm": 54, "650 nm": 55}, "permittivity_at_633_nm": {"ε1": -2.5, "ε2": 17}, "dip_in_reflectance": {"wavelength_nm": 490, "reflectance_percent": 44}, "interband_ε2": {"0.5 eV": 73, "0.75 eV": 45, "1 eV": 35, "1.25 eV": 26, "1.5 eV": 21, "2 eV": 17, "3 eV": 14, "5 eV": 7.2}, "plasmonic_quality_−ε1/ε2_at_633_nm": 0.14, "colour_CIELAB": {"L*": 76, "a*": 5, "b*": 4, "C*": 6}, "sunlight_absorbed_by_an_opaque_piece_percent": 44, "daylight_through_a_10_nm_film_percent": 31, "width_of_hyperbolic_range_eV": 0.0, "absorption_of_a_small_sphere_in_water_um2_per_um3": {"400 to 700 nm": 17, "700 to 1350 nm": 5.8}, "mean_interband_ε2_from_800_to_2500_nm": 37}, "structure": {"cell": {"a": 7.024, "c": 12.133}, "sites": [["Sc", "4c", 0, 0, 0], ["Sc", "16l", 0.16, 0.66, 0.1427], ["Ni", "8h", 0.3716, 0.8716, 0], ["Ge", "4a", 0, 0, 0.25]], "relaxed_in": "r²SCAN", "starting_structure": "a calculated one from the Alexandria database"}, "ground_state": {"method": "r²SCAN", "program": "dft", "energy_above_hull_meV_per_atom": 34, "magnetic_order": "none"}, "notes_on_the_results": {"notes": ["The free electrons' plasma energy is 2.15 eV (2.0 across c and 2.4 along c). The plasmon is given for light polarised along c, where the crystal conducts best. That polarisation's ε₁ first rises through zero at 1.28 eV, but with an ε₂ of 24 that is too damped to count as a plasmon. The lowest zero that is sharp, or has little loss, is the plasmon at 14.08 eV.", "For light polarised along c, the ε₂ of the transitions between bands is already over 1 at 0.3 eV, the lowest energy that is looked at, so no onset is given. A clear window, in which it stays under 1 just above the plasmon, is looked for only where the plasmon lies under 5 eV.", "At 633 nm, depending on the polarisation, it reflects 52% across c and 59% along c, a contrast of 6 points by the unrounded values.", "The absorption of a small sphere of it in water has no strong, clear peak between 0.5 and 5 eV, but rises to 71 μm² per μm³ by 5 eV. The sphere's plasmon needs ε₁ near −3.5 and a small ε₂.", "From 1.29 eV to 1.70 eV, ε₁ is negative for one polarisation and positive for another, and that is the widest of several such stretches. But to count as hyperbolic it has to be larger in size than ε₂ in both, and no such range is 0.05 eV wide. Within that stretch it comes nearest at 1.44 eV, where ε is −3.2 + 20i across c and 3.5 + 22i along c."]}, "run_times": {"this_property": ["r²SCAN single point with independent-particle optics (16 atoms, 200 k-points, 100-point k-mesh for the optics, 263 bands, k·p interpolation between the k-points): 2.5 min on 4 vCPUs (Intel Xeon)."]}}